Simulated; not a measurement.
{"formula": "RbYHgBr6", "space_group": "P-31c", "property": "Bader charges", "method": {"name": "r²SCAN+rVV10, with Bader's analysis of the density", "program": "our DFT code", "known_error": "In our tests on over 100 crystals, our DFT code's and VASP's mean charges of an element differed by 0.01 e in the median, and by about 0.3 e at most, in perchlorates, where our DFT code's match a calculation with all the electrons."}, "notes": ["A Bader charge is not an oxidation state: in a salt it's usually smaller, and in an alloy it also counts how the atoms share the space.", "Our own script averages the atoms' charges, and gives any maximum of the density on a bond between two like atoms of a non-metal or metalloid to those atoms.", "The values leave out spin–orbit coupling.", "The remaining notes are on the crystal's structure and ground state.", "The gap of a halide in r²SCAN+rVV10 is typically 25 to 35% too narrow, by our tests."], "structure": {"cell": {"a": 7.266, "c": 14.4}, "sites": [["Rb", "2b", 0, 0, 0], ["Y", "2c", "1/3", "2/3", 0.25], ["Hg", "2d", "2/3", "1/3", 0.25], ["Br", "12i", 0.0022, 0.3785, 0.1358]], "relaxed_in": "r²SCAN+rVV10", "starting_structure": "a calculated one from the Alexandria database"}, "values": {"mean_charges_e": {"Rb": 0.86, "Y": 2.1, "Hg": 0.8, "Br": -0.63}, "mean_basin_volumes_Å3": {"Rb": 29.7, "Y": 14.8, "Hg": 21.2, "Br": 42.0}}, "ground_state": {"method": "r²SCAN+rVV10", "program": "our DFT code", "energy_above_hull_meV_per_atom": 46, "magnetic_order": "none"}, "notes_on_the_results": {"notes": ["The basins leave out 4% of the cell, where the density is under 0.001 electrons per bohr³."]}, "run_times": {"this_property": ["Our DFT code, r²SCAN+rVV10 single point with Bader charges (18 atoms, 75 k-points): 13 s on 16 vCPUs (Intel Xeon)."]}}